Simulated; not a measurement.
{"formula": "CsPmIn2Br6", "space_group": "R3", "property": "effective masses", "method": {"name": "r²SCAN+rVV10 without spin–orbit coupling or phonons, as the bare bands' conductivity masses, averaged over each edge's carriers at 300 K", "program": "Our DFT code and BoltzTraP2 26.3.1", "known_error": "We have no test with 4f electrons in the core, and in our tests against HSE06 with spin–orbit coupling, r²SCAN's mean masses were 8% off for the electrons of 12 semiconductors and 13% off for the holes of nine, which were mostly too light."}, "notes": ["A carrier's mass is the harmonic mean over directions.", "The distance to the next band is the least at one k-point, among the states within 0.1 eV of the edge.", "A density-of-states mass gives the effective density of states at 300 K, and can lie under the conductivity mass where a band isn't parabolic.", "Spin–orbit coupling on its heavy atoms can change the masses markedly.", "Real 4f levels, which are left out, can lie within the gap, and then take the place of a band edge.", "Coordinates of k are in the reciprocal axes of the conventional cell.", "The remaining notes are on the crystal's structure and ground state.", "Pm is calculated as trivalent, with its 4f electrons held in the core, so their moment and levels are left out. Its PAW file is pslibrary's, regenerated with an added f projector that was set by agreement with VASP.", "The gap in r²SCAN+rVV10 is usually too narrow, but the 4f levels that are left out, above all Pr's and Tb's, can really lie inside a wide gap, and make the real one narrower still."], "caution": "The crystal's structure or ground state is in some doubt; see the notes after the results.", "structure": {"cell": {"a": 8.382, "c": 19.007}, "sites": [["Cs", "3a", 0, 0, 0], ["Pm", "3a", 0, 0, 0.4584], ["In", "3a", 0, 0, 0.2389], ["In", "3a", 0, 0, 0.7643], ["Br", "9b", 0.0559, 0.318, 0.5339], ["Br", "9b", 0.0459, 0.7667, 0.3565]], "relaxed_in": "r²SCAN+rVV10", "starting_structure": "a calculated one from the Alexandria database"}, "values": {"electron_mass_mₑ": 1.8, "electron_masses_by_direction_mₑ": {"in the ab plane": 1.9, "along c": 1.7}, "electron_density_of_states_mass_mₑ": 4.6, "effective_density_of_conduction_states_at_300_K_per_cm3": 2.5e+20, "conduction_bottom_at": "near k = (0.54, −0.36, 0.86)", "distance_to_the_next_conduction_band_eV": 0.05, "hole_mass_mₑ": 2.5, "hole_masses_by_direction_mₑ": {"in the ab plane": 2.0, "along c": 5.3}, "hole_density_of_states_mass_mₑ": 2.1, "effective_density_of_valence_states_at_300_K_per_cm3": 7.8e+19, "valence_top_at": "Γ", "distance_to_the_next_valence_band_eV": 0.57}, "ground_state": {"method": "r²SCAN+rVV10", "program": "our DFT code", "energy_above_hull_meV_per_atom": 76, "magnetic_order_without_4f_moments": "none"}, "notes_on_the_results": {"notes": ["The remaining notes are on the crystal's structure and ground state.", "The crystal's relaxation moved far from the starting structure."]}, "run_times": {"this_property": ["Our DFT code, r²SCAN+rVV10 single point with band energies, 2 runs (10 atoms, 3×3×3 k-mesh): 6 s (bands at 1 k-point) and 11 s (bands at 30 k-points) on 4 vCPUs (AMD EPYC).", "Our DFT code, r²SCAN+rVV10 single point with band energies, 4 runs (10 atoms, 3×3×3 k-mesh): from 11 s (bands at 232 k-points) to 18 s (bands at 320 k-points) on 16 vCPUs (AMD EPYC), summing to 56 s.", "BoltzTraP2, band interpolation and Boltzmann transport (10 atoms, 6 bands, 481 irreducible k-points): 4 s on 4 vCPUs (AMD EPYC).", "Together these used 16 vCPU-minutes."]}}